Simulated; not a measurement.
{"formula": "Sr3Pd4Zn2", "space_group": "C2/m", "property": "electric field gradients and quadrupole couplings", "method": {"name": "r²SCAN", "program": "our DFT code", "known_error": "In our tests on 74 crystals, 83 quadrupole couplings of various elements lay typically 10% from the measured ones, and within 25% four times in five, though small ones can be far off."}, "notes": ["The gradients are for atoms at rest. Vzz is the tensor's principal value of largest size. A coupling is the size of eQVzz/h, for the isotope's tabulated quadrupole moment Q (Stone, IAEA, INDC(NDS)-0833, 2021). A site's number counts its element's sites in the structure's order."], "caution": "Some of these results are doubtful; see the notes after them.", "values": {"sites": {"Sr1": {"Vzz_1e21_V_per_m2": -5.19, "asymmetry": 0.36, "isotope": "87Sr", "quadrupole_coupling_size_MHz": 38.2, "highest_NQR_line_MHz": 6.31}, "Sr2": {"Vzz_1e21_V_per_m2": 2.55, "asymmetry": 0.05, "isotope": "87Sr", "quadrupole_coupling_size_MHz": 18.8, "highest_NQR_line_MHz": 3.13}, "Pd1": {"Vzz_1e21_V_per_m2": -5.02, "asymmetry": 0.49, "isotope": "105Pd", "quadrupole_coupling_size_MHz": 80.1, "highest_NQR_line_MHz": 23.0}, "Pd2": {"Vzz_1e21_V_per_m2": 8.33, "asymmetry": 0.03, "isotope": "105Pd", "quadrupole_coupling_size_MHz": 133, "highest_NQR_line_MHz": 39.9}, "Zn": {"Vzz_1e21_V_per_m2": 3.38, "asymmetry": 0.21, "Vzz_axis": "at 81° to its shortest bond (to Pd)", "isotope": "67Zn", "quadrupole_coupling_size_MHz": 9.97, "highest_NQR_line_MHz": 2.97}}}, "structure": {"cell": {"a": 11.107, "b": 4.454, "c": 8.745, "beta": 108.69}, "sites": [["Sr", "2a", 0, 0, 0], ["Sr", "4i", 0.3693, 0, 0.3029], ["Pd", "4i", 0.1011, 0, 0.4279], ["Pd", "4i", 0.2804, 0, 0.9274], ["Zn", "4i", 0.3278, 0, 0.6626]], "relaxed_in": "r²SCAN", "starting_structure": "a calculated one from the Alexandria database"}, "ground_state": {"method": "r²SCAN", "program": "our DFT code", "energy_above_hull_meV_per_atom": 48, "magnetic_order": "none"}, "notes_on_the_results": {"notes": ["The gradient at Pd1 and Pd2 is what is left of large parts that cancel. In our repeats of gradients over 0.3 × 10²¹ V/m² that passed our other checks, our DFT code's and VASP's sizes differed by over a quarter at 3 of 36 sites of Pd and 12 of 55 of Pt.", "At Sr1, Sr2, Pd1 and Pd2, a coarser mesh of k-points may change the gradient by up to a quarter, or by 0.04 × 10²¹ V/m² where it is small.", "The remaining notes are on the crystal's structure and ground state.", "Another structure of this formula, one from Alexandria in space group C2/m too but with its atoms arranged differently, lies 39 meV per atom below the crystal."]}, "run_times": {"this_property": ["Our DFT code, r²SCAN single point with electric field gradients, 2 runs (9 atoms): 17 s (972 k-points) and 30 s (1,944 k-points) on 16 vCPUs (AMD EPYC)."]}}